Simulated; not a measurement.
{"formula": "RbTlSnI4", "space_group": "I4mm", "property": "relaxed structure and formation energy", "method": {"name": "r²SCAN+rVV10", "program": "our DFT code"}, "notes": ["A learned potential took the relaxation's first steps, and DFT finished it. No distortion of lower symmetry was looked for, except any that an order of spins or orbitals brings, so the crystal may be unstable against one.", "The values with spin–orbit coupling rest on a further run, with no atom moved. All the others leave it out. In our tests on six compounds, our DFT code and VASP differed by 0.01 eV per atom on average in the coupling's effect on the formation energy.", "The hull is built from a list of measured and predicted phases of these elements, in the same method. Most of those were relaxed by a learned potential and then loosely by DFT, which in a few left the potential's cell as it was.", "Without spin–orbit coupling, which lowers free atoms of Tl, Pb, Bi and Po, the cohesive energy is too high.", "A label such as I1 counts that element's sites, in the structure's order.", "The formation energy is relative to bcc Rb, hcp Tl, grey Sn and solid I₂.", "Our list of phases has no other structure of this formula, so none was compared.", "Without spin–orbit coupling, the gap in r²SCAN+rVV10 of a halide of Tl or Pb is typically about 10% too narrow.", "With spin–orbit coupling a gap in r²SCAN+rVV10 is usually too narrow, so it needn't be nearer the real one than the gap without."], "structure": {"cell": {"a": 6.074, "c": 17.765}, "sites": [["Rb", "2a", 0, 0, 0], ["Tl", "2a", 0, 0, 0.2678], ["Sn", "2a", 0, 0, 0.6332], ["I", "2a", 0, 0, 0.4501], ["I", "2a", 0, 0, 0.8027], ["I", "4b", 0, 0.5, 0.133]], "relaxed_in": "r²SCAN+rVV10", "before_relaxation": {"source": "a calculated one from the Alexandria database", "space_group": "I4mm", "cell": {"a": 6.23, "c": 18.054}, "sites": [["Rb", "2a", 0, 0, 0], ["Tl", "2a", 0, 0, 0.2716], ["Sn", "2a", 0, 0, 0.634], ["I", "2a", 0, 0, 0.4515], ["I", "2a", 0, 0, 0.8022], ["I", "4b", 0, 0.5, 0.1333]]}}, "values": {"formation_energy_eV_per_atom": -0.847, "energy_above_hull_meV_per_atom": 94, "cohesive_energy_eV_per_atom": 2.63, "band_gap_eV": 0.9, "gap_is_direct": true, "least_direct_gap_eV": 0.9, "density_g_per_cm3": 4.64, "volume_Å3_per_atom": 46.82, "magnetic_order": "none", "formation_energy_with_spin_orbit_eV_per_atom": -0.809, "band_gap_with_spin_orbit_eV": 0.7, "least_direct_gap_with_spin_orbit_eV": 0.7, "dimensions_of_bonding": 3, "is_polar": true, "nearest_neighbours_Å": {"Sn–I": 3.01, "Tl–I": 3.24, "Rb–I": 3.5}, "neighbours": {"Rb": "9 I (1 at 3.50, 4 at 3.85 and 4 at 4.39 Å)", "Tl": "5 I (1 at 3.24 and 4 at 3.87 Å) [4 more I at 4.34 Å]", "Sn": "6 I (1 at 3.01, 4 at 3.04 and 1 at 3.25 Å) [SnI₆ octahedron]", "I1": "1 Tl at 3.24 Å, 1 Sn at 3.25 Å (Tl–I–Sn 180°) and 4 Rb at 4.39 Å", "I2": "1 Sn at 3.01 Å and 1 Rb at 3.50 Å", "I3": "2 Sn at 3.04 Å (180° apart), 2 Rb at 3.85 Å and 2 Tl at 3.87 Å"}, "lowest_mixture_of_other_formulas": [{"formula": "RbSnI3", "space_group": "Pnma", "share_of_atoms": 0.714, "formation_energy_eV_per_atom": -1.028, "structure_is_from": "the Materials Project"}, {"formula": "TlI", "space_group": "Cmcm", "share_of_atoms": 0.286, "formation_energy_eV_per_atom": -0.724, "structure_is_from": "the Materials Project"}], "energy_above_that_mixture_meV_per_atom": 94}, "notes_on_the_results": {"notes": ["Through its 5 I, Tl shares edges with 4 Sn, and corners with 4 Tl (Tl–I–Tl 103°) and 1 Sn. Through its 6 I, Sn shares edges with 4 Tl, and corners with 1 Tl and 4 Sn (Sn–I–Sn 180°). That count leaves out Rb.", "No moments survive from a start with parallel spins.", "The band gap is direct, at the zone-boundary point k = (0.5, 0.5, 0). The valence bands are as high at the zone-boundary point k = (0.5, 0.5, 0.5), to within 0.01 eV. Here k is in the reciprocal axes of the conventional cell."], "on_the_method": {"known_error": "On compounds with a large volume per atom in our tests, it missed measured formation enthalpies by 0.06 eV per atom and volumes by 1.7% on average. Its competing phases and elements may have used any of our builds. Put on one zero, their energies agreed within 0.13 meV per atom in nine of ten, but about one magnetic run in fifty ended in another state."}}, "run_times": {"relaxation_and_ground_state": ["The learned potential PET-MAD, first guess at the structure, which DFT may not use (7 atoms): 13 s on 4 vCPUs (Intel Xeon).", "Our DFT code, r²SCAN+rVV10 single point, 2 runs (7 atoms, 32 k-points): 10 s and 26 s (spin-polarised) on 4 vCPUs (Intel Xeon).", "Our DFT code, r²SCAN+rVV10 relaxation, 2 runs (7 atoms): 38 s (32 k-points, 7 steps) and 48 s (75 k-points, 6 steps) on 4 vCPUs (Intel Xeon).", "Our DFT code, r²SCAN+rVV10 relaxation (7 atoms, 147 k-points, 6 steps): 21 s on 16 vCPUs (Intel Xeon).", "Our DFT code, r²SCAN+rVV10 single point with band energies, 4 runs (7 atoms, 32 k-points): from 16 s (bands at 7 k-points) to 42 s (bands at 40 k-points) on 4 vCPUs (Intel Xeon), summing to 1.7 min.", "Our DFT code, r²SCAN+rVV10+SOC single point with band energies, 2 runs (7 atoms, 32 k-points): 12 s (bands at 10 k-points) and 31 s (with a search for the band edges over many further k-points) on 16 vCPUs (Intel Xeon).", "Together these used 33 vCPU-minutes."]}}